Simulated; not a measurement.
{"formula": "NbBS", "space_group": "R-3m", "property": "relaxed structure and formation energy", "method": {"name": "r²SCAN+rVV10", "program": "dft", "known_error": "On layered crystals in our tests, it missed measured formation enthalpies by 0.08 eV per atom and volumes by 1.9% on average. Its competing phases and elements may have used one too. Put on one zero, their energies agreed within 0.13 meV per atom in nine of ten, but about one magnetic run in fifty ended in another state."}, "notes": ["The hull is built from a list of measured and predicted phases of these elements, in the same method. Most of those were relaxed by a learned potential and then loosely by DFT, which in a few left the potential's cell as it was.", "In our tests the cohesive energies of 22 transition metals missed by 0.4 eV per atom on average, and a compound carries its elements' errors in proportion.", "The states at the Fermi level are averaged over about 0.1 eV.", "The formation energy is relative to bcc Nb, α-rhombohedral B and orthorhombic S₈."], "structure": {"cell": {"a": 3.201, "c": 28.603}, "sites": [["Nb", "6c", 0, 0, 0.0554], ["B", "6c", 0, 0, 0.3336], ["S", "6c", 0, 0, 0.2208]], "relaxed_in": "r²SCAN+rVV10", "before_relaxation": {"source": "a calculated one from the Open Quantum Materials Database", "space_group": "R-3m", "cell": {"a": 3.208, "c": 31.322}, "sites": [["Nb", "6c", 0, 0, 0.0511], ["B", "6c", 0, 0, 0.3335], ["S", "6c", 0, 0, 0.2295]]}}, "values": {"formation_energy_eV_per_atom": -1.057, "energy_above_hull_meV_per_atom": 18, "cohesive_energy_eV_per_atom": 6.44, "band_gap_eV": 0.0, "states_at_fermi_level_per_eV_per_atom": 0.19, "unenhanced_sommerfeld_coefficient_mJ_per_K2_per_mol_of_atoms": 0.46, "density_g_per_cm3": 5.33, "volume_Å3_per_atom": 14.1, "magnetic_order": "none", "dimensions_of_bonding": 2, "is_polar": false, "nearest_neighbours_Å": {"B–B": 1.85, "Nb–B": 2.43, "Nb–S": 2.47}, "neighbours": {"Nb": "6 B (3 at 2.43 and 3 at 2.44 Å), 3 S at 2.47 Å and 7 Nb (1 at 3.17 and 6 at 3.20 Å)", "B": "3 B at 1.85 Å and 6 Nb (3 at 2.43 and 3 at 2.44 Å)", "S": "3 Nb at 2.47 Å"}, "lowest_mixture_of_other_formulas": [{"formula": "Nb2S3", "space_group": "P6_322", "share_of_atoms": 0.541, "formation_energy_eV_per_atom": -1.361, "structure_is_from": "our own calculations"}, {"formula": "Nb5B12", "space_group": "R-3m", "share_of_atoms": 0.398, "formation_energy_eV_per_atom": -0.727, "structure_is_from": "our own calculations"}, {"formula": "B6S", "space_group": "Pmna", "share_of_atoms": 0.061, "formation_energy_eV_per_atom": -0.316, "structure_is_from": "our own calculations"}], "energy_above_that_mixture_meV_per_atom": -12}, "notes_on_the_results": {"notes": ["DFT reaches this structure both by itself and after a learned potential has taken the relaxation's first steps. No distortion of lower symmetry was looked for, except any that an order of spins or orbitals brings, so the crystal may be unstable against one.", "Through its 3 S, Nb shares corners with 6 Nb (Nb–S–Nb 81°). That count leaves out B.", "The strongest bonds, judged by their lengths, form layers, and the shortest contact between those is S–S at 3.60 Å.", "The crystal lies 18 meV per atom above another structure of this formula, one from our own calculations in space group R3m. That structure has a formation energy of −1.075 eV per atom and 14.0 Å³ per atom, and is listed with 6 atoms in its primitive cell. On its own mesh of k-points, that structure's gap is zero in r²SCAN+rVV10.", "The relaxed crystal is itself among the listed phases, one from OQMD.", "No lower state came from starting with parallel spins.", "Its electrons could fill whole bands, but these overlap the next by at least 1.50 eV."]}, "run_times": {"relaxation_and_ground_state": ["The learned potential PET-MAD, first guess at the structure, which DFT may not use (6 atoms): 10 s on 4 vCPUs (Intel Xeon).", "r²SCAN+rVV10 single point, 5 runs (6 atoms): from 4 s to 18 s (both of those: 98 k-points, spin-polarised) on 4 vCPUs, summing to 36 s.", "r²SCAN+rVV10 relaxation, 3 runs (6 atoms): from 7 s (432 k-points, 8 steps) to 16 s (169 k-points, 7 steps) on 4 vCPUs, summing to 33 s.", "r²SCAN+rVV10 relaxation (6 atoms, 196 k-points, 3 steps): 3 s on 16 vCPUs (Intel Xeon).", "r²SCAN+rVV10 single point with band energies (6 atoms, 675 k-points, bands at 276 k-points): 5 s on 16 vCPUs (AMD EPYC).", "Together these used 7.4 vCPU-minutes."]}}